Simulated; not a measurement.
{"formula": "YHf2Ir2", "space_group": "I4/mmm", "property": "optical response and colour of a metal", "method": {"name": "r²SCAN", "program": "dft", "known_error": "In our tests on 21 metals, its reflectance near 633 nm missed the measured one by 4 percentage points in the median, but by 19 to 28 in copper, TiN and AuAl₂, and in an earlier test by 38 in VN."}, "notes": ["The spectrum is that of independent particles, without local fields or spin–orbit coupling. The free electrons' damping isn't calculated, but taken as 0.1 eV. The transitions between bands are smeared by 0.1 eV, and their lifetimes, which would smooth peaks and dips, are left out.", "A reflectance is a flat surface's at normal incidence, and the colour is that of its mirror reflection in daylight. They and ε are means over polarisations. The film is free-standing and has that mean ε, and the sunlight is AM1.5G. The sphere is far smaller than the wavelength, and a value for a range is a mean over photon energy. The dip is the lowest clear local minimum from 390 to 750 nm, and its place is only rough.", "The lowest plasmon is taken as the first energy at which ε₁ rises through zero with an ε₂ under 2, or under 5 if that zero is sharp. The strongest peak of energy loss can lie far higher. Over 8 eV ε₁ often grazes zero, so the plasmon can be many eV wide, and another zero could have counted. Its energy hasn't been tested against measurement."], "values": {"unscreened_plasma_energy_of_free_electrons_eV": 3.34, "least_unscreened_plasma_energy_over_polarisations_eV": 3.22, "polarisation_of_plasmon_and_onset": "along c", "lowest_plasmon_eV": 14.21, "interband_onset_eV": null, "reflectance_percent": {"450 nm": 38, "550 nm": 45, "633 nm": 47, "650 nm": 48}, "permittivity_at_633_nm": {"ε1": 1.7, "ε2": 15}, "dip_in_reflectance": {"wavelength_nm": 460, "reflectance_percent": 38}, "interband_ε2": {"0.5 eV": 59, "0.75 eV": 32, "1 eV": 20, "1.25 eV": 21, "1.5 eV": 24, "2 eV": 15, "3 eV": 12, "5 eV": 11}, "colour_CIELAB": {"L*": 73, "a*": 2, "b*": 7, "C*": 7}, "sunlight_absorbed_by_an_opaque_piece_percent": 49, "daylight_through_a_10_nm_film_percent": 33, "width_of_hyperbolic_range_eV": 0.0, "absorption_of_a_small_sphere_in_water_um2_per_um3": {"400 to 700 nm": 15, "700 to 1350 nm": 6.4}, "mean_interband_ε2_from_800_to_2500_nm": 28}, "structure": {"cell": {"a": 4.448, "c": 10.943}, "sites": [["Y", "2a", 0, 0, 0], ["Hf", "4d", 0, 0.5, 0.25], ["Ir", "4e", 0, 0, 0.3845]], "relaxed_in": "r²SCAN", "starting_structure": "a calculated one from the Alexandria database"}, "ground_state": {"method": "r²SCAN", "program": "dft", "energy_above_hull_meV_per_atom": 38, "magnetic_order": "none"}, "notes_on_the_results": {"notes": ["The free electrons' plasma energy is 3.34 eV (3.2 across c and 3.6 along c). The plasmon is given for light polarised along c, where the crystal conducts best. That polarisation's ε₁ first rises through zero at 1.09 eV, but with an ε₂ of 28 that is too damped to count as a plasmon. The lowest zero that is sharp, or has little loss, is the plasmon at 14.21 eV.", "Up to 8 eV, the mean ε₂ of the transitions between bands has a local peak of 14 at 3.2 eV. For light polarised along c, the ε₂ of the transitions between bands is already over 1 at 0.3 eV, the lowest energy that is looked at, so no onset is given. A clear window, in which it stays under 1 just above the plasmon, is looked for only where the plasmon lies under 5 eV.", "At 633 nm, by axis, ε is 3.1 + 14i across c and −1.1 + 18i along c. Depending on the polarisation, it reflects 44% across c and 53% along c, a contrast of 9 points.", "The absorption of a small sphere of it in water has no strong, clear peak between 0.5 and 5 eV, but rises to 39 μm² per μm³ by 5 eV. The sphere's plasmon needs ε₁ near −3.5 and a small ε₂.", "From 1.45 eV to 3.08 eV, ε₁ is negative for one polarisation and positive for another, and that is the widest of several such stretches. But to count as hyperbolic it has to be larger in size than ε₂ in both, and no such range is 0.05 eV wide. Within that stretch it comes nearest at 2.33 eV, where ε is 3.3 + 9.6i across c and −5.1 + 15i along c."]}, "run_times": {"this_property": ["r²SCAN single point with independent-particle optics (5 atoms, 576 k-points, 106 bands, k·p interpolation between the k-points): 44 s on 4 vCPUs (AMD EPYC)."]}}